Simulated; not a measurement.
{"subject": "A step of wet etching: the Si–N bond of SiH₂(NH₂)–NHSiH₃, attacked in water by water, helped by H₃PO₄, with 3 further water molecules", "context": "The cluster is a free molecule that stands for one site of hydrogen-rich nitride or polysilazane, with no lattice to hold it. The etchant is met in hot phosphoric acid. Clusters and etchants are crossed systematically, so this needn't be a workable etch, and one step's rate isn't a film's etch rate.", "cluster_smiles": "N[SiH2:1][NH:2][SiH3]", "etchant_smiles": "[OH2:3].OP(O)(O)=O", "numbered_atoms": "1 is the centre, 2 leaves it, and 3 or an atom like it attacks. Protons on N, O, S and halogens are free to move, so the names are of the starting forms.", "total_charge": 0, "method": {"search": "A learned potential (OrbMol-v2), with a correction for the solvent that we fitted to DFT, searched at random for the complexes, intermediates and saddles, with protons passing directly or by way of the other molecules. It kept only paths on which the named etchant breaks the named bond, though a water may bind the centre too, and which leave the cluster's other bonds whole. So an attack by another of the molecules, on another bond or on a capping group may be faster. Most of that search ran on a quicker network that we taught to copy the potential, which then refined the lowest. All structures are closed shells, so no path by way of radicals, or of the solid's own electrons and holes, was searched.", "structures_and_vibrations": "B3LYP-D4 in PySCF, in a C-PCM continuum of water with SMD's radii (but at least 2 Å for metals), then converged the lowest candidates, followed each saddle downhill to both its ends by relaxations in short steps, and gave the vibrations, by differences of its forces. Its basis is def2-SVP on H to F, and def2-TZVP on heavier atoms without the main groups' f functions, with diffuse functions on N, chalcogens and halogens. Every structure, vibration and energy here is from DFT or beyond. ", "energies": "Final energies are single points by PySCF, in the def2-TZVPD basis with density fitting, in SMD's continuum of water at 25 °C, with SMD18's radii for Br and I and at least 2 Å for each metal. Elements past Kr have def2's scalar-relativistic core potentials, and there is no other relativity, no spin–orbit coupling and no counterpoise correction. The second continuum is C-PCM, with 1.2 times the van der Waals radii (1.32 Å for H, and at least 2.4 Å for metals) and no surface tensions. The values in a vacuum are on the same structures. There most ions with two or more negative charges don't bind their last electrons, which only the basis holds in. CCSD(T) is a composite estimate of its basis limit in a vacuum, with ωB97M-V's solvation energy added: Hartree–Fock in quadruple zeta, MP2's correlation extrapolated from triple and quadruple zeta (both by PySCF), and Psi4's DLPNO-CCSD(T) less its local MP2 in triple zeta, with its normal cut-offs, but for a tight one on pairs and looser ones on triples. The bases are jun-cc-pV(n+d)Z for H, B to F and Al to Cl, cc-pwCVnZ for the d block, and aug-cc-pwCVnZ less its highest diffuse shell for the heavier p block, with core potentials from Cu on. The d block's outer cores and the heavier p block's d shells are correlated, and other cores are frozen. On 14 small reactions of ours, the local approximation was 0.014 eV (0.6% of their mean size) from canonical CCSD(T) on average, and at most 0.04 eV (3%), and bound every complex a little too weakly.", "charges_and_bond_orders": "Charges, Wiberg's bond orders (both in intrinsic atomic orbitals) and frontier levels are ωB97M-V's in SMD. Atoms are numbered by their lines in that point's own structure, and angles are in degrees.", "free_energies": "A free energy adds to each method's energy the zero-point and thermal terms of a rigid rotor and harmonic oscillator, with Grimme's free-rotor entropy for soft modes, at 1 mol/L. Each state is the lowest arrangement that was found for it, with no symmetry number or entropy of conformers, so values are for one bond. Changes of conformer and of hydrogen bonds, the moves of protons away from an intermediate's centre or within the reactants' and products' complexes, and a metal's uptake of water are all taken to be fast.", "barriers_and_rates": "The barrier is the largest rise in free energy along the path, from the separate reactants, their complex, or any intermediate that is reached before that rise's top. B3LYP-D4, with estimated thermal terms, judges which minima off the path are so reached. But where such a minimum seemed deep enough to raise the barrier, and its way in lay within about 30 kJ/mol of that top, ωB97M-V at 25 °C settles it for all methods. Every method's barrier is along the path that is lowest by ωB97M-V, which needn't be its own lowest. Rates are Eyring's, with no tunnelling or recrossing. The continuum is that of pure water at 25 °C at every temperature, which is a rough stand-in for a hot or concentrated bath, and its own entropy is counted in the energy. Bringing molecules together costs a gas's entropy here, so a barrier from the separate reactants probably grows too fast with temperature, by roughly 15 kJ/mol in 100 K, and these rates give no reliable activation energy. One sort of minimum off the path doesn't count towards the barrier: one with another of the molecules on its centre, if breaking the named bond from there was found to be clearly easier than returning to the path."}, "known_errors": "These calculations missed their check against measurements, in every method. On 31 measured rates of molecules in water, ωB97M-V's barriers are 13 kJ/mol (17%) off on average, which is over a hundredfold in rate. It orders 49 of 53 clearly different pairs of molecules' rates rightly, but its differences are about as far off as the measured ones are large. Against 19 etch rates of Si, Ge and their compounds, each taken as one site's barrier, it's 27 kJ/mol (30%) off, and orders only 16 of 21 clear pairs rightly, so it doesn't predict selectivities. Its 22 activation energies are 30 kJ/mol (51%) too low on average. No molecule tested an oxidation, fluoride's attack on Si, or any bond of Si or Ge but Si–O, and nothing tested HfO₂, ZrO₂, a low-k film or any III–V compound but AlN. For Si–N bonds, ωB97M-V's barriers are 38 kJ/mol (40%) too low on average against six etch rates of silicon nitride, and they wrongly make it faster than silica in dilute HF. Water's own path also runs in such a bath, so a barrier above water's doesn't mean that this etchant slows the step. In our own tests, three new searches in place of the one, with an earlier and less thorough way of following them up, moved 102 barriers by 4 kJ/mol (6%) on average, 13 of them by over 10, and by at most 26. Converging and vibrating the structures again in a triple-zeta basis on every atom moved 21 smaller cases' barriers by 1.2 kJ/mol (1.4%) on average, and by at most 4. The forces leave out the grid's response. Adding it, on a finer grid, moved 34 structures' free energies by 0.3 kJ/mol on average (0.4% of a typical barrier), and by at most 3.", "separate_reactants": {"about": "The zero of every level is the cluster alone at 1 mol/L, and the etchant together with its waters at 1 mol/L, each in the continuum.", "cluster": {"centre": "Si2", "centre's_charge": 1.26, "centre's_neighbours": [{"atoms": "Si2–N3", "group": "NH(Si), which leaves", "length_ang": 1.726, "bond_order": 0.8, "charge": -1.2, "hydrogen_bonds_accepted": 0}, {"atoms": "Si2–N1", "group": "NH₂", "length_ang": 1.717, "bond_order": 0.84, "charge": -1.05, "hydrogen_bonds_accepted": 0, "angle_from_the_leaving_atom": 109}, {"atoms": "Si2–H7", "group": "H", "length_ang": 1.489, "bond_order": 0.87, "charge": -0.21, "angle_from_the_leaving_atom": 105}, {"atoms": "Si2–H8", "group": "H", "length_ang": 1.487, "bond_order": 0.88, "charge": -0.21, "angle_from_the_leaving_atom": 114}], "highest_filled_eV": -9.531, "lowest_empty_eV": 1.018}, "etchant_with_its_waters": {"molecules": "H₃PO₄ + 4 H₂O", "highest_filled_eV": -11.133}}, "mechanism": "associative: the centre takes a new group, and the bond breaks afterwards", "lowest_path_found": [{"point": "the reactants' complex", "molecules": "H₂PO₄⁻ + Si₂H₉N₂⁺ + 4 H₂O", "free_energy_at_25_C_kJ_per_mol": {"ωB97M-V": 4.4, "PBE0-D3(BJ)": -3.2, "r²SCAN-D4": -0.1, "LC-ωPBE-D3(BJ)": 0.1, "ωB97M-V in C-PCM": 12.0}, "energy_without_thermal_terms_by_ωB97M-V_kJ_per_mol": -61.5, "centre": "Si2", "centre's_charge": 1.26, "centre's_neighbours": [{"atoms": "Si2–N3", "group": "NH(Si), which leaves", "length_ang": 1.696, "bond_order": 0.9, "charge": -1.19, "hydrogen_bonds_accepted": 0}, {"atoms": "Si2–N1", "group": "NH₃", "length_ang": 1.835, "bond_order": 0.6, "charge": -0.8, "hydrogen_bonds_accepted": 0, "angle_from_the_leaving_atom": 109}, {"atoms": "Si2–H16", "group": "H", "length_ang": 1.472, "bond_order": 0.93, "charge": -0.14, "angle_from_the_leaving_atom": 111}, {"atoms": "Si2–H17", "group": "H", "length_ang": 1.475, "bond_order": 0.91, "charge": -0.15, "angle_from_the_leaving_atom": 114}]}, {"point": "saddle 1", "what": "Between the two ends of its descents, Si2–O10 forms.", "unstable_mode_per_cm": "59i", "that_mode_mostly_changes": ["Si2–O10"], "free_energy_at_25_C_kJ_per_mol": {"ωB97M-V": 9.2, "PBE0-D3(BJ)": 9.8, "r²SCAN-D4": 8.9, "LC-ωPBE-D3(BJ)": 7.0, "ωB97M-V in C-PCM": 17.2}, "energy_without_thermal_terms_by_ωB97M-V_kJ_per_mol": -68.4, "centre": "Si2", "centre's_charge": 1.24, "centre's_neighbours": [{"atoms": "Si2–N3", "group": "NH(Si), which leaves", "length_ang": 1.712, "bond_order": 0.87, "charge": -1.16, "hydrogen_bonds_accepted": 0}, {"atoms": "Si2–N1", "group": "NH₃", "length_ang": 1.871, "bond_order": 0.56, "charge": -0.77, "hydrogen_bonds_accepted": 0, "angle_from_the_leaving_atom": 119}, {"atoms": "Si2–O10", "group": "O(P)", "length_ang": 2.214, "bond_order": 0.21, "charge": -0.99, "hydrogen_bonds_accepted": 1, "angle_from_the_leaving_atom": 81}, {"atoms": "Si2–H16", "group": "H", "length_ang": 1.468, "bond_order": 0.89, "charge": -0.18, "angle_from_the_leaving_atom": 124}, {"atoms": "Si2–H17", "group": "H", "length_ang": 1.5, "bond_order": 0.85, "charge": -0.23, "angle_from_the_leaving_atom": 100}]}, {"point": "intermediate 1", "what": "an adduct", "molecules": "Si₂H₁₁PN₂O₄ + 4 H₂O", "free_energy_at_25_C_kJ_per_mol": {"ωB97M-V": -29.3, "PBE0-D3(BJ)": -30.3, "r²SCAN-D4": -30.1, "LC-ωPBE-D3(BJ)": -34.6, "ωB97M-V in C-PCM": -18.9}, "energy_without_thermal_terms_by_ωB97M-V_kJ_per_mol": -103.6, "centre": "Si2", "centre's_charge": 1.25, "centre's_neighbours": [{"atoms": "Si2–N3", "group": "NH(Si), which leaves", "length_ang": 1.732, "bond_order": 0.8, "charge": -1.18, "hydrogen_bonds_accepted": 0}, {"atoms": "Si2–N1", "group": "NH₃", "length_ang": 2.031, "bond_order": 0.42, "charge": -0.76, "hydrogen_bonds_accepted": 0, "angle_from_the_leaving_atom": 90}, {"atoms": "Si2–O10", "group": "O(P)", "length_ang": 1.853, "bond_order": 0.44, "charge": -0.97, "hydrogen_bonds_accepted": 1, "angle_from_the_leaving_atom": 91}, {"atoms": "Si2–H16", "group": "H", "length_ang": 1.479, "bond_order": 0.86, "charge": -0.22, "angle_from_the_leaving_atom": 121}, {"atoms": "Si2–H17", "group": "H", "length_ang": 1.48, "bond_order": 0.86, "charge": -0.21, "angle_from_the_leaving_atom": 122}]}, {"point": "saddle 2", "what": "Between the two ends of its descents, H25 moves from O8 to O12 and H30 moves from O12 to N3.", "unstable_mode_per_cm": "881i", "that_mode_mostly_changes": ["N3–H30", "O12–H30"], "free_energy_at_25_C_kJ_per_mol": {"ωB97M-V": 5.0, "PBE0-D3(BJ)": -4.6, "r²SCAN-D4": -7.8, "LC-ωPBE-D3(BJ)": -6.4, "ωB97M-V in C-PCM": 16.4}, "energy_without_thermal_terms_by_ωB97M-V_kJ_per_mol": -63.4, "centre": "Si2", "centre's_charge": 1.24, "centre's_neighbours": [{"atoms": "Si2–N3", "group": "NH(Si), which leaves", "length_ang": 1.803, "bond_order": 0.67, "charge": -1.07, "hydrogen_bonds_accepted": 1}, {"atoms": "Si2–N1", "group": "NH₃", "length_ang": 2.049, "bond_order": 0.41, "charge": -0.77, "hydrogen_bonds_accepted": 0, "angle_from_the_leaving_atom": 89}, {"atoms": "Si2–O10", "group": "O(P)", "length_ang": 1.787, "bond_order": 0.51, "charge": -0.98, "hydrogen_bonds_accepted": 1, "angle_from_the_leaving_atom": 91}, {"atoms": "Si2–H16", "group": "H", "length_ang": 1.474, "bond_order": 0.89, "charge": -0.18, "angle_from_the_leaving_atom": 118}, {"atoms": "Si2–H17", "group": "H", "length_ang": 1.476, "bond_order": 0.89, "charge": -0.18, "angle_from_the_leaving_atom": 118}], "other_changing_bonds": [{"atoms": "N3–H30", "length_ang": 1.353, "bond_order": 0.37}, {"atoms": "O8–H25", "length_ang": 1.442, "bond_order": 0.23}, {"atoms": "O12–H25", "length_ang": 1.052, "bond_order": 0.6}, {"atoms": "O12–H30", "length_ang": 1.175, "bond_order": 0.46}]}, {"point": "intermediate 2", "what": "an adduct", "molecules": "Si₂H₁₁PN₂O₄ + 4 H₂O", "free_energy_at_25_C_kJ_per_mol": {"ωB97M-V": -37.6, "PBE0-D3(BJ)": -41.6, "r²SCAN-D4": -41.2, "LC-ωPBE-D3(BJ)": -45.6, "ωB97M-V in C-PCM": -29.8}, "energy_without_thermal_terms_by_ωB97M-V_kJ_per_mol": -116.7, "centre": "Si2", "centre's_charge": 1.27, "centre's_neighbours": [{"atoms": "Si2–N3", "group": "NH₂(Si), which leaves", "length_ang": 2.004, "bond_order": 0.43, "charge": -0.95, "hydrogen_bonds_accepted": 0}, {"atoms": "Si2–N1", "group": "NH₃", "length_ang": 1.962, "bond_order": 0.47, "charge": -0.76, "hydrogen_bonds_accepted": 0, "angle_from_the_leaving_atom": 179}, {"atoms": "Si2–O10", "group": "O(P)", "length_ang": 1.666, "bond_order": 0.67, "charge": -0.99, "hydrogen_bonds_accepted": 0, "angle_from_the_leaving_atom": 89}, {"atoms": "Si2–H16", "group": "H", "length_ang": 1.476, "bond_order": 0.89, "charge": -0.18, "angle_from_the_leaving_atom": 89}, {"atoms": "Si2–H17", "group": "H", "length_ang": 1.476, "bond_order": 0.88, "charge": -0.19, "angle_from_the_leaving_atom": 90}]}, {"point": "saddle 3", "what": "Between the two ends of its descents, Si2–O5 forms.", "unstable_mode_per_cm": "111i", "that_mode_mostly_changes": ["Si2–O5"], "free_energy_at_25_C_kJ_per_mol": {"ωB97M-V": -9.9, "PBE0-D3(BJ)": -7.1, "r²SCAN-D4": -10.5, "LC-ωPBE-D3(BJ)": -15.9, "ωB97M-V in C-PCM": -1.8}, "energy_without_thermal_terms_by_ωB97M-V_kJ_per_mol": -93.4, "centre": "Si2", "centre's_charge": 1.25, "centre's_neighbours": [{"atoms": "Si2–N3", "group": "NH₂(Si), which leaves", "length_ang": 1.976, "bond_order": 0.46, "charge": -0.92, "hydrogen_bonds_accepted": 0}, {"atoms": "Si2–N1", "group": "NH₃", "length_ang": 1.966, "bond_order": 0.47, "charge": -0.75, "hydrogen_bonds_accepted": 0, "angle_from_the_leaving_atom": 173}, {"atoms": "Si2–O5", "group": "OH₂", "length_ang": 2.47, "bond_order": 0.14, "charge": -0.75, "hydrogen_bonds_accepted": 0, "angle_from_the_leaving_atom": 88}, {"atoms": "Si2–O10", "group": "O(P)", "length_ang": 1.686, "bond_order": 0.61, "charge": -1.0, "hydrogen_bonds_accepted": 0, "angle_from_the_leaving_atom": 87}, {"atoms": "Si2–H16", "group": "H", "length_ang": 1.487, "bond_order": 0.86, "charge": -0.22, "angle_from_the_leaving_atom": 93}, {"atoms": "Si2–H17", "group": "H", "length_ang": 1.482, "bond_order": 0.85, "charge": -0.21, "angle_from_the_leaving_atom": 90}]}, {"point": "intermediate 3", "what": "an adduct", "molecules": "Si₂H₁₃PN₂O₅ + 3 H₂O", "free_energy_at_25_C_kJ_per_mol": {"ωB97M-V": -22.1, "PBE0-D3(BJ)": -22.6, "r²SCAN-D4": -26.5, "LC-ωPBE-D3(BJ)": -31.4, "ωB97M-V in C-PCM": -15.9}, "energy_without_thermal_terms_by_ωB97M-V_kJ_per_mol": -103.9, "centre": "Si2", "centre's_charge": 1.24, "centre's_neighbours": [{"atoms": "Si2–N3", "group": "NH₂(Si), which leaves", "length_ang": 1.972, "bond_order": 0.46, "charge": -0.93, "hydrogen_bonds_accepted": 0}, {"atoms": "Si2–N1", "group": "NH₃", "length_ang": 1.972, "bond_order": 0.47, "charge": -0.75, "hydrogen_bonds_accepted": 0, "angle_from_the_leaving_atom": 176}, {"atoms": "Si2–O5", "group": "OH₂", "length_ang": 1.984, "bond_order": 0.33, "charge": -0.7, "hydrogen_bonds_accepted": 0, "angle_from_the_leaving_atom": 87}, {"atoms": "Si2–O10", "group": "O(P)", "length_ang": 1.753, "bond_order": 0.52, "charge": -1.01, "hydrogen_bonds_accepted": 0, "angle_from_the_leaving_atom": 89}, {"atoms": "Si2–H16", "group": "H", "length_ang": 1.5, "bond_order": 0.82, "charge": -0.25, "angle_from_the_leaving_atom": 92}, {"atoms": "Si2–H17", "group": "H", "length_ang": 1.502, "bond_order": 0.81, "charge": -0.26, "angle_from_the_leaving_atom": 91}], "imaginary_modes_counted_as_real_per_cm": ["12i"]}, {"point": "saddle 4", "what": "Between the two ends of its descents, H26 moves from O5 to O9.", "unstable_mode_per_cm": "736i", "that_mode_mostly_changes": ["O5–H26", "O9–H26"], "free_energy_at_25_C_kJ_per_mol": {"ωB97M-V": -28.8, "PBE0-D3(BJ)": -32.8, "r²SCAN-D4": -38.2, "LC-ωPBE-D3(BJ)": -40.4, "ωB97M-V in C-PCM": -28.7}, "energy_without_thermal_terms_by_ωB97M-V_kJ_per_mol": -100.5, "note": "By ωB97M-V, with the thermal terms, it lies under a neighbouring minimum, and so is no barrier from that side.", "centre": "Si2", "centre's_charge": 1.24, "centre's_neighbours": [{"atoms": "Si2–N3", "group": "NH₂(Si), which leaves", "length_ang": 1.978, "bond_order": 0.46, "charge": -0.93, "hydrogen_bonds_accepted": 0}, {"atoms": "Si2–N1", "group": "NH₃", "length_ang": 1.98, "bond_order": 0.46, "charge": -0.75, "hydrogen_bonds_accepted": 0, "angle_from_the_leaving_atom": 177}, {"atoms": "Si2–O5", "group": "OH", "length_ang": 1.854, "bond_order": 0.43, "charge": -0.77, "hydrogen_bonds_accepted": 1, "angle_from_the_leaving_atom": 89}, {"atoms": "Si2–O10", "group": "O(P)", "length_ang": 1.803, "bond_order": 0.47, "charge": -1.0, "hydrogen_bonds_accepted": 0, "angle_from_the_leaving_atom": 89}, {"atoms": "Si2–H16", "group": "H", "length_ang": 1.505, "bond_order": 0.81, "charge": -0.26, "angle_from_the_leaving_atom": 91}, {"atoms": "Si2–H17", "group": "H", "length_ang": 1.512, "bond_order": 0.8, "charge": -0.27, "angle_from_the_leaving_atom": 91}], "other_changing_bonds": [{"atoms": "O5–H26", "length_ang": 1.206, "bond_order": 0.41}, {"atoms": "O9–H26", "length_ang": 1.203, "bond_order": 0.42}]}, {"point": "intermediate 4", "what": "an adduct", "molecules": "Si₂H₁₃PN₂O₅ + 3 H₂O", "free_energy_at_25_C_kJ_per_mol": {"ωB97M-V": -27.0, "PBE0-D3(BJ)": -27.2, "r²SCAN-D4": -30.7, "LC-ωPBE-D3(BJ)": -34.5, "ωB97M-V in C-PCM": -27.6}, "energy_without_thermal_terms_by_ωB97M-V_kJ_per_mol": -107.8, "centre": "Si2", "centre's_charge": 1.24, "centre's_neighbours": [{"atoms": "Si2–N3", "group": "NH₂(Si), which leaves", "length_ang": 1.993, "bond_order": 0.44, "charge": -0.93, "hydrogen_bonds_accepted": 0}, {"atoms": "Si2–N1", "group": "NH₃", "length_ang": 1.977, "bond_order": 0.46, "charge": -0.75, "hydrogen_bonds_accepted": 0, "angle_from_the_leaving_atom": 178}, {"atoms": "Si2–O5", "group": "OH", "length_ang": 1.789, "bond_order": 0.5, "charge": -0.85, "hydrogen_bonds_accepted": 1, "angle_from_the_leaving_atom": 90}, {"atoms": "Si2–O10", "group": "O(P)", "length_ang": 1.847, "bond_order": 0.43, "charge": -1.0, "hydrogen_bonds_accepted": 0, "angle_from_the_leaving_atom": 88}, {"atoms": "Si2–H16", "group": "H", "length_ang": 1.507, "bond_order": 0.81, "charge": -0.26, "angle_from_the_leaving_atom": 90}, {"atoms": "Si2–H17", "group": "H", "length_ang": 1.519, "bond_order": 0.79, "charge": -0.28, "angle_from_the_leaving_atom": 91}]}, {"point": "saddle 5", "what": "Between the two ends of its descents, Si2–O10 breaks.", "unstable_mode_per_cm": "94i", "that_mode_mostly_changes": ["Si2–O10"], "free_energy_at_25_C_kJ_per_mol": {"ωB97M-V": -9.6, "PBE0-D3(BJ)": -6.9, "r²SCAN-D4": -12.5, "LC-ωPBE-D3(BJ)": -14.6, "ωB97M-V in C-PCM": -3.4}, "energy_without_thermal_terms_by_ωB97M-V_kJ_per_mol": -94.8, "centre": "Si2", "centre's_charge": 1.25, "centre's_neighbours": [{"atoms": "Si2–N3", "group": "NH₂(Si), which leaves", "length_ang": 1.994, "bond_order": 0.46, "charge": -0.93, "hydrogen_bonds_accepted": 0}, {"atoms": "Si2–N1", "group": "NH₃", "length_ang": 1.95, "bond_order": 0.47, "charge": -0.75, "hydrogen_bonds_accepted": 0, "angle_from_the_leaving_atom": 169}, {"atoms": "Si2–O5", "group": "OH", "length_ang": 1.709, "bond_order": 0.64, "charge": -0.91, "hydrogen_bonds_accepted": 1, "angle_from_the_leaving_atom": 92}, {"atoms": "Si2–O10", "group": "O(P)", "length_ang": 2.345, "bond_order": 0.18, "charge": -1.02, "hydrogen_bonds_accepted": 1, "angle_from_the_leaving_atom": 83}, {"atoms": "Si2–H16", "group": "H", "length_ang": 1.491, "bond_order": 0.81, "charge": -0.24, "angle_from_the_leaving_atom": 89}, {"atoms": "Si2–H17", "group": "H", "length_ang": 1.495, "bond_order": 0.83, "charge": -0.24, "angle_from_the_leaving_atom": 95}]}, {"point": "intermediate 5", "what": "an adduct", "molecules": "Si₂H₁₁N₂O⁺ + H₂PO₄⁻ + 3 H₂O", "free_energy_at_25_C_kJ_per_mol": {"ωB97M-V": -36.2, "PBE0-D3(BJ)": -37.7, "r²SCAN-D4": -40.8, "LC-ωPBE-D3(BJ)": -42.9, "ωB97M-V in C-PCM": -24.5}, "energy_without_thermal_terms_by_ωB97M-V_kJ_per_mol": -111.2, "centre": "Si2", "centre's_charge": 1.28, "centre's_neighbours": [{"atoms": "Si2–N3", "group": "NH₂(Si), which leaves", "length_ang": 2.029, "bond_order": 0.43, "charge": -0.94, "hydrogen_bonds_accepted": 0}, {"atoms": "Si2–N1", "group": "NH₃", "length_ang": 1.979, "bond_order": 0.45, "charge": -0.76, "hydrogen_bonds_accepted": 0, "angle_from_the_leaving_atom": 179}, {"atoms": "Si2–O5", "group": "OH", "length_ang": 1.656, "bond_order": 0.75, "charge": -0.91, "hydrogen_bonds_accepted": 1, "angle_from_the_leaving_atom": 93}, {"atoms": "Si2–H16", "group": "H", "length_ang": 1.477, "bond_order": 0.86, "charge": -0.2, "angle_from_the_leaving_atom": 89}, {"atoms": "Si2–H17", "group": "H", "length_ang": 1.48, "bond_order": 0.86, "charge": -0.2, "angle_from_the_leaving_atom": 89}], "imaginary_modes_counted_as_real_per_cm": ["32i"]}, {"point": "held point 1", "what": "No lower saddle was found for this part, in which Si2–N3 breaks. In its place this is the structure relaxed with Si2–N3 held apart, from which DFT falls to the bonded side when it's let go.", "force_left_on_that_bond_eV_per_ang": 0.13, "free_energy_at_25_C_kJ_per_mol": {"ωB97M-V": -6.7, "PBE0-D3(BJ)": -10.0, "r²SCAN-D4": -12.0, "LC-ωPBE-D3(BJ)": -8.5, "ωB97M-V in C-PCM": 1.3}, "energy_without_thermal_terms_by_ωB97M-V_kJ_per_mol": -72.2, "centre": "Si2", "centre's_charge": 1.32, "centre's_neighbours": [{"atoms": "Si2–N3", "group": "NH₂(Si), which leaves", "length_ang": 3.416, "bond_order": 0.04, "charge": -1.03, "hydrogen_bonds_accepted": 0}, {"atoms": "Si2–N1", "group": "NH₃", "length_ang": 1.834, "bond_order": 0.61, "charge": -0.8, "hydrogen_bonds_accepted": 0, "angle_from_the_leaving_atom": 174}, {"atoms": "Si2–O5", "group": "OH", "length_ang": 1.631, "bond_order": 0.82, "charge": -0.9, "hydrogen_bonds_accepted": 1, "angle_from_the_leaving_atom": 80}, {"atoms": "Si2–H16", "group": "H", "length_ang": 1.468, "bond_order": 0.92, "charge": -0.15, "angle_from_the_leaving_atom": 72}, {"atoms": "Si2–H17", "group": "H", "length_ang": 1.472, "bond_order": 0.9, "charge": -0.16, "angle_from_the_leaving_atom": 73}]}, {"point": "the products' complex", "molecules": "H₂PO₄⁻ + SiH₇NO₂ + SiH₆N⁺ + 2 H₂O", "free_energy_at_25_C_kJ_per_mol": {"ωB97M-V": -42.9, "PBE0-D3(BJ)": -46.6, "r²SCAN-D4": -52.1, "LC-ωPBE-D3(BJ)": -46.5, "ωB97M-V in C-PCM": -39.2}, "energy_without_thermal_terms_by_ωB97M-V_kJ_per_mol": -125.2, "centre": "Si2", "centre's_charge": 1.33, "centre's_neighbours": [{"atoms": "Si2–N3", "group": "NH₃(Si), which leaves", "length_ang": 4.138, "bond_order": 0, "charge": -0.81, "hydrogen_bonds_accepted": 0}, {"atoms": "Si2–N1", "group": "NH₃", "length_ang": 2.004, "bond_order": 0.4, "charge": -0.77, "hydrogen_bonds_accepted": 0}, {"atoms": "Si2–O5", "group": "OH", "length_ang": 1.701, "bond_order": 0.67, "charge": -0.89, "hydrogen_bonds_accepted": 1}, {"atoms": "Si2–O13", "group": "OH", "length_ang": 1.709, "bond_order": 0.65, "charge": -0.88, "hydrogen_bonds_accepted": 1}, {"atoms": "Si2–H16", "group": "H", "length_ang": 1.493, "bond_order": 0.83, "charge": -0.24}, {"atoms": "Si2–H17", "group": "H", "length_ang": 1.529, "bond_order": 0.8, "charge": -0.28}]}], "another_path": {"mechanism": "associative: the centre takes a new group, and the bond breaks afterwards", "points": ["the reactants' complex", {"point": "held point 2", "what": "No lower saddle was found for this part, in which Si2–O11 forms. In its place this is the structure relaxed with Si2–O11 held apart, from which DFT falls to the bonded side when it's let go.", "force_left_on_that_bond_eV_per_ang": 0.04, "free_energy_at_25_C_kJ_per_mol": {"ωB97M-V": 13.7, "PBE0-D3(BJ)": 11.3, "r²SCAN-D4": 11.8, "LC-ωPBE-D3(BJ)": 10.1, "ωB97M-V in C-PCM": 23.7}, "energy_without_thermal_terms_by_ωB97M-V_kJ_per_mol": -51.1, "centre": "Si2", "centre's_charge": 1.24, "centre's_neighbours": [{"atoms": "Si2–N3", "group": "NH(Si), which leaves", "length_ang": 1.696, "bond_order": 0.88, "charge": -1.19, "hydrogen_bonds_accepted": 0}, {"atoms": "Si2–N1", "group": "NH₃", "length_ang": 1.846, "bond_order": 0.6, "charge": -0.79, "hydrogen_bonds_accepted": 0, "angle_from_the_leaving_atom": 106}, {"atoms": "Si2–O11", "group": "OH₂", "length_ang": 3.369, "bond_order": 0, "charge": -0.83, "hydrogen_bonds_accepted": 0, "angle_from_the_leaving_atom": 77}, {"atoms": "Si2–H16", "group": "H", "length_ang": 1.471, "bond_order": 0.9, "charge": -0.16, "angle_from_the_leaving_atom": 118}, {"atoms": "Si2–H17", "group": "H", "length_ang": 1.472, "bond_order": 0.93, "charge": -0.14, "angle_from_the_leaving_atom": 111}]}, {"point": "intermediate 6", "what": "an adduct", "molecules": "Si₂H₁₁N₂O⁺ + H₂PO₄⁻ + 3 H₂O", "free_energy_at_25_C_kJ_per_mol": {"ωB97M-V": -4.3, "PBE0-D3(BJ)": -9.2, "r²SCAN-D4": -10.8, "LC-ωPBE-D3(BJ)": -10.5, "ωB97M-V in C-PCM": 1.2}, "energy_without_thermal_terms_by_ωB97M-V_kJ_per_mol": -83.0, "centre": "Si2", "centre's_charge": 1.24, "centre's_neighbours": [{"atoms": "Si2–N3", "group": "NH(Si), which leaves", "length_ang": 1.742, "bond_order": 0.78, "charge": -1.17, "hydrogen_bonds_accepted": 1}, {"atoms": "Si2–N1", "group": "NH₃", "length_ang": 1.996, "bond_order": 0.45, "charge": -0.76, "hydrogen_bonds_accepted": 0, "angle_from_the_leaving_atom": 92}, {"atoms": "Si2–O12", "group": "OH₂", "length_ang": 1.901, "bond_order": 0.41, "charge": -0.71, "hydrogen_bonds_accepted": 0, "angle_from_the_leaving_atom": 89}, {"atoms": "Si2–H16", "group": "H", "length_ang": 1.476, "bond_order": 0.87, "charge": -0.2, "angle_from_the_leaving_atom": 120}, {"atoms": "Si2–H17", "group": "H", "length_ang": 1.478, "bond_order": 0.88, "charge": -0.19, "angle_from_the_leaving_atom": 122}]}, {"point": "saddle 6", "what": "Between the two ends of its descents, H30 moves from O12 to O10.", "unstable_mode_per_cm": "607i", "that_mode_mostly_changes": ["O12–H30", "O10–H30"], "free_energy_at_25_C_kJ_per_mol": {"ωB97M-V": -4.2, "PBE0-D3(BJ)": -9.0, "r²SCAN-D4": -12.2, "LC-ωPBE-D3(BJ)": -11.3, "ωB97M-V in C-PCM": 4.1}, "energy_without_thermal_terms_by_ωB97M-V_kJ_per_mol": -66.8, "note": "By ωB97M-V, with the thermal terms, it lies under a neighbouring minimum, and so is no barrier from that side.", "centre": "Si2", "centre's_charge": 1.25, "centre's_neighbours": [{"atoms": "Si2–N3", "group": "NH(Si), which leaves", "length_ang": 1.751, "bond_order": 0.76, "charge": -1.16, "hydrogen_bonds_accepted": 1}, {"atoms": "Si2–N1", "group": "NH₃", "length_ang": 2.048, "bond_order": 0.41, "charge": -0.76, "hydrogen_bonds_accepted": 0, "angle_from_the_leaving_atom": 90}, {"atoms": "Si2–O12", "group": "OH", "length_ang": 1.815, "bond_order": 0.48, "charge": -0.79, "hydrogen_bonds_accepted": 1, "angle_from_the_leaving_atom": 90}, {"atoms": "Si2–H16", "group": "H", "length_ang": 1.479, "bond_order": 0.87, "charge": -0.21, "angle_from_the_leaving_atom": 120}, {"atoms": "Si2–H17", "group": "H", "length_ang": 1.483, "bond_order": 0.87, "charge": -0.2, "angle_from_the_leaving_atom": 122}], "other_changing_bonds": [{"atoms": "O10–H30", "length_ang": 1.177, "bond_order": 0.45}, {"atoms": "O12–H30", "length_ang": 1.234, "bond_order": 0.39}]}, {"point": "intermediate 7", "what": "an adduct", "molecules": "Si₂H₁₀N₂O + H₃PO₄ + 3 H₂O", "free_energy_at_25_C_kJ_per_mol": {"ωB97M-V": -3.3, "PBE0-D3(BJ)": -6.5, "r²SCAN-D4": -9.1, "LC-ωPBE-D3(BJ)": -8.5, "ωB97M-V in C-PCM": 1.4}, "energy_without_thermal_terms_by_ωB97M-V_kJ_per_mol": -70.7, "centre": "Si2", "centre's_charge": 1.25, "centre's_neighbours": [{"atoms": "Si2–N3", "group": "NH(Si), which leaves", "length_ang": 1.755, "bond_order": 0.75, "charge": -1.16, "hydrogen_bonds_accepted": 1}, {"atoms": "Si2–N1", "group": "NH₃", "length_ang": 2.091, "bond_order": 0.39, "charge": -0.77, "hydrogen_bonds_accepted": 0, "angle_from_the_leaving_atom": 88}, {"atoms": "Si2–O12", "group": "OH", "length_ang": 1.773, "bond_order": 0.53, "charge": -0.85, "hydrogen_bonds_accepted": 1, "angle_from_the_leaving_atom": 91}, {"atoms": "Si2–H16", "group": "H", "length_ang": 1.482, "bond_order": 0.86, "charge": -0.22, "angle_from_the_leaving_atom": 119}, {"atoms": "Si2–H17", "group": "H", "length_ang": 1.486, "bond_order": 0.86, "charge": -0.21, "angle_from_the_leaving_atom": 122}]}, {"point": "saddle 7", "what": "Between the two ends of its descents, H26 moves from O9 to N3.", "unstable_mode_per_cm": "869i", "that_mode_mostly_changes": ["N3–H26", "O9–H26"], "free_energy_at_25_C_kJ_per_mol": {"ωB97M-V": 9.7, "PBE0-D3(BJ)": -1.1, "r²SCAN-D4": -5.1, "LC-ωPBE-D3(BJ)": 1.2, "ωB97M-V in C-PCM": 18.3}, "energy_without_thermal_terms_by_ωB97M-V_kJ_per_mol": -61.9, "centre": "Si2", "centre's_charge": 1.27, "centre's_neighbours": [{"atoms": "Si2–N3", "group": "NH(Si), which leaves", "length_ang": 1.81, "bond_order": 0.64, "charge": -1.08, "hydrogen_bonds_accepted": 1}, {"atoms": "Si2–N1", "group": "NH₃", "length_ang": 2.086, "bond_order": 0.36, "charge": -0.77, "hydrogen_bonds_accepted": 0, "angle_from_the_leaving_atom": 86}, {"atoms": "Si2–O13", "group": "OH", "length_ang": 1.682, "bond_order": 0.71, "charge": -0.88, "hydrogen_bonds_accepted": 1, "angle_from_the_leaving_atom": 116}, {"atoms": "Si2–H16", "group": "H", "length_ang": 1.522, "bond_order": 0.78, "charge": -0.26, "angle_from_the_leaving_atom": 93}, {"atoms": "Si2–H17", "group": "H", "length_ang": 1.487, "bond_order": 0.86, "charge": -0.2, "angle_from_the_leaving_atom": 119}], "other_changing_bonds": [{"atoms": "N3–H26", "length_ang": 1.354, "bond_order": 0.37}, {"atoms": "O9–H26", "length_ang": 1.166, "bond_order": 0.46}]}, "intermediate 5", "held point 1", "the products' complex"]}, "net_reaction": {"about": "That bond's reaction with the neutral reagent, between separate molecules in the continuum with no explicit water, each at 1 mol/L but for water, which is pure. Against eight measured equilibria, ωB97M-V's net reactions are 28 kJ/mol (109%) too favourable for the four in which HF replaces a borate's OH, and 6 (47%) off on average for the rest.", "smiles": "N[SiH2]N[SiH3] + O >> N[SiH2]O + N[SiH3]", "free_energy_at_25_C_kJ_per_mol": {"ωB97M-V": -39.9, "PBE0-D3(BJ)": -36.3, "r²SCAN-D4": -41.1, "LC-ωPBE-D3(BJ)": -36.1, "CCSD(T)": -37.4, "ωB97M-V in C-PCM": -43.4}, "energy_without_thermal_terms_by_ωB97M-V_kJ_per_mol": -24.2}, "starts_in_the_search": 9926, "series": ["Si–NHSiH₃, with NH₂ or H on the centre, in which what changes is the number of H groups on the centre", "SiH₂(NH₂)–NHSiH₃ with each etchant"], "structures_ang": {"the separate cluster": ["N -1.496 0.924 0.616", "Si -0.442 -0.297 1.202", "N 0.944 -0.371 0.175", "Si 0.992 -0.243 -1.549", "H -1.202 1.899 0.581", "H -2.500 0.853 0.778", "H 0.100 -0.113 2.577", "H -1.268 -1.534 1.195", "H 1.845 -0.466 0.645", "H 2.218 -0.917 -2.048", "H -0.207 -0.897 -2.131", "H 1.016 1.162 -2.040"], "the reactants' complex": ["N -1.196 -1.144 1.070", "Si -0.245 -1.161 2.640", "N 0.983 0.003 2.539", "Si 2.687 -0.211 2.274", "O -0.014 2.661 1.605", "O 1.018 1.974 -0.779", "P 0.292 0.912 -1.555", "O 0.743 1.020 -3.073", "O -1.274 1.255 -1.653", "O 0.452 -0.510 -1.051", "O -0.205 -0.880 -4.639", "O -2.303 1.466 0.829", "O -0.533 -2.547 -2.515", "H -1.821 -0.311 1.030", "H -0.557 -1.031 0.235", "H 0.316 -2.518 2.745", "H -1.273 -0.868 3.656", "H 0.663 0.981 2.487", "H 3.120 0.386 0.988", "H 2.952 -1.669 2.261", "H 3.476 0.427 3.359", "H -1.581 2.020 1.227", "H 0.061 3.615 1.751", "H -1.780 -1.977 0.924", "H 0.393 0.299 -3.685", "H -1.725 1.338 -0.767", "H -0.330 -1.603 -3.971", "H 0.465 -1.212 -5.257", "H 0.413 2.480 0.723", "H -3.139 1.923 1.001", "H -0.151 -1.838 -1.932", "H 0.096 -3.283 -2.465"], "saddle 1": ["N -1.925 -0.788 0.809", "Si -0.351 -0.917 1.811", "N 0.790 -2.137 1.433", "Si 2.197 -2.109 0.414", "O -0.639 3.291 2.115", "O 1.339 2.206 0.581", "P 0.835 1.322 -0.516", "O 1.932 1.236 -1.649", "O -0.404 1.973 -1.286", "O 0.424 -0.089 -0.090", "O 1.220 -0.208 -3.722", "O -2.388 2.025 0.496", "O -0.659 -1.484 -2.176", "H -2.198 0.212 0.683", "H -1.838 -1.181 -0.137", "H 0.017 0.415 2.307", "H -1.015 -1.549 2.999", "H 0.729 -2.950 2.047", "H 2.994 -3.296 0.835", "H 3.049 -0.913 0.615", "H 1.923 -2.271 -1.032", "H -3.228 2.489 0.360", "H -0.584 2.903 3.001", "H -2.712 -1.264 1.264", "H 1.690 0.672 -2.453", "H -1.226 2.020 -0.718", "H 0.523 -0.772 -3.303", "H 1.914 -0.825 -4.001", "H 0.132 2.911 1.620", "H -1.880 2.540 1.180", "H -0.211 -1.036 -1.416", "H -0.453 -2.425 -2.070"], "intermediate 1": ["N -1.107 -1.784 3.145", "Si -0.181 -0.719 1.684", "N 1.073 -1.909 1.591", "Si 2.445 -1.962 0.537", "O -2.001 2.577 -1.053", "O 2.206 1.904 1.527", "P 1.270 1.684 0.398", "O 2.022 1.883 -0.973", "O 0.090 2.729 0.465", "O 0.625 0.264 0.335", "O 0.699 1.625 -3.200", "O -2.887 0.051 -1.554", "O -0.304 -0.655 -2.108", "H -0.535 -1.898 3.988", "H -1.963 -1.301 3.438", "H -1.419 -0.858 0.886", "H -0.124 0.406 2.644", "H 1.001 -2.716 2.210", "H 3.380 -0.824 0.714", "H 2.083 -2.024 -0.903", "H 3.177 -3.212 0.874", "H -2.011 -0.341 -1.786", "H -2.346 1.663 -1.235", "H -1.391 -2.724 2.848", "H -0.019 2.271 -3.288", "H -0.699 2.610 -0.167", "H 0.256 0.769 -2.982", "H 1.479 1.821 -1.828", "H -1.847 2.970 -1.926", "H -3.123 -0.363 -0.709", "H 0.054 -1.528 -2.330", "H 0.099 -0.408 -1.244"], "saddle 2": ["N 3.180 -0.588 1.750", "Si 1.401 -0.226 0.799", "N 1.246 -1.993 0.474", "Si 0.696 -2.522 -1.143", "O -1.374 3.843 -0.477", "O -2.522 0.348 -0.776", "P -1.623 0.327 0.430", "O -1.990 -0.663 1.517", "O -1.608 1.752 1.151", "O -0.135 0.085 -0.060", "O -2.254 2.314 -2.543", "O -0.623 -2.680 2.024", "O 0.413 1.381 -2.585", "H 3.552 0.297 2.112", "H 3.101 -1.217 2.557", "H 2.178 0.597 -0.144", "H 0.928 0.271 2.106", "H 2.071 -2.536 0.750", "H 1.235 -3.890 -1.322", "H 1.223 -1.631 -2.197", "H -0.779 -2.557 -1.174", "H -0.337 -2.673 2.953", "H -1.985 4.552 -0.224", "H 3.906 -0.977 1.138", "H -1.251 -1.850 1.872", "H -1.512 2.543 0.540", "H -3.026 2.422 -3.118", "H -2.453 1.552 -1.929", "H -1.754 3.451 -1.302", "H 0.296 -2.415 1.340", "H 0.266 0.913 -1.739", "H -0.463 1.768 -2.779"], "intermediate 2": ["N 1.698 1.593 0.600", "Si 1.374 -0.323 0.876", "N 1.047 -2.285 1.119", "Si 0.321 -3.136 -0.289", "O -0.810 3.595 -0.784", "O -2.391 0.310 -0.722", "P -1.636 0.341 0.577", "O -2.197 -0.426 1.739", "O -1.426 1.841 1.077", "O -0.162 -0.184 0.244", "O -0.839 0.090 -2.905", "O -0.944 -2.279 3.206", "O 0.909 2.035 -2.203", "H 1.562 1.844 -0.395", "H 1.067 2.188 1.148", "H 2.462 -0.638 -0.069", "H 1.616 -0.185 2.326", "H 1.939 -2.714 1.395", "H 0.692 -4.567 -0.211", "H 0.873 -2.531 -1.518", "H -1.141 -2.972 -0.205", "H -1.455 -1.605 2.681", "H -1.570 3.829 -1.338", "H 2.655 1.853 0.859", "H -1.497 -3.074 3.202", "H -1.221 2.507 0.349", "H -1.378 0.325 -3.675", "H -1.454 0.154 -2.125", "H -0.191 3.103 -1.382", "H 0.415 -2.393 1.942", "H 0.314 1.313 -2.541", "H 1.369 2.391 -2.977"], "saddle 3": ["N 1.308 -0.427 2.433", "Si 0.134 -1.133 1.023", "N -0.848 -1.850 -0.534", "Si 0.003 -2.502 -1.985", "O 2.229 -1.706 -0.155", "O 0.558 1.860 -1.774", "P 1.304 1.359 -0.564", "O 1.407 2.511 0.541", "O 2.699 0.830 -0.771", "O 0.396 0.256 0.104", "O -0.958 3.486 1.204", "O -1.837 0.622 -1.867", "O -2.774 1.565 0.528", "H 1.146 0.568 2.623", "H 2.302 -0.521 2.194", "H -1.110 -0.804 1.768", "H 0.501 -2.511 1.426", "H -1.444 -1.074 -0.874", "H 0.844 -1.440 -2.558", "H 0.752 -3.706 -1.585", "H -1.061 -2.875 -2.948", "H -2.643 0.831 1.149", "H 2.872 -2.161 0.408", "H 1.171 -0.931 3.316", "H -2.322 0.846 -2.674", "H 2.626 -0.831 -0.407", "H -1.191 4.279 0.697", "H -1.637 2.806 0.951", "H -0.964 1.099 -1.924", "H -1.492 -2.566 -0.172", "H 0.516 2.913 0.777", "H -2.486 1.207 -0.349"], "intermediate 3": ["N 0.712 -0.543 2.811", "Si -0.142 -1.347 1.225", "N -0.874 -2.123 -0.434", "Si 0.172 -3.053 -1.565", "O 1.664 -1.766 0.518", "O 0.479 1.664 -1.578", "P 1.088 1.137 -0.297", "O 1.311 2.328 0.740", "O 2.424 0.434 -0.429", "O 0.049 0.174 0.376", "O -0.854 3.806 1.138", "O -1.629 0.030 -2.292", "O -1.438 3.565 -1.499", "H 0.425 0.433 2.937", "H 1.737 -0.544 2.781", "H -1.509 -0.993 1.730", "H -0.024 -2.714 1.837", "H -1.297 -1.351 -0.987", "H 1.116 -2.120 -2.204", "H 0.837 -4.140 -0.823", "H -0.729 -3.631 -2.591", "H -0.747 2.855 -1.576", "H 2.248 -2.321 1.058", "H 0.444 -1.048 3.662", "H -1.517 -0.244 -3.215", "H 2.175 -0.959 0.139", "H -1.179 3.822 0.200", "H -0.646 4.727 1.356", "H -0.858 0.618 -2.104", "H -1.663 -2.713 -0.140", "H 0.502 2.899 0.912", "H -2.278 3.118 -1.684"], "saddle 4": ["N 0.912 -0.814 2.766", "Si 0.032 -1.542 1.149", "N -0.821 -2.191 -0.513", "Si 0.195 -2.958 -1.782", "O 1.677 -1.687 0.308", "O 0.180 1.738 -1.443", "P 0.884 1.164 -0.241", "O 1.242 2.302 0.803", "O 2.227 0.469 -0.550", "O -0.026 0.131 0.480", "O -0.681 4.001 1.335", "O -1.889 0.042 -2.118", "O -1.624 3.740 -1.196", "H 0.537 0.107 3.013", "H 1.927 -0.700 2.673", "H -1.317 -1.325 1.782", "H 0.226 -2.958 1.643", "H -1.323 -1.398 -0.960", "H 1.018 -1.916 -2.420", "H 0.993 -4.041 -1.177", "H -0.736 -3.534 -2.783", "H -0.958 3.023 -1.355", "H 2.325 -2.280 0.716", "H 0.758 -1.427 3.573", "H -1.831 -0.172 -3.061", "H 2.115 -0.657 -0.140", "H -1.136 4.001 0.452", "H -1.334 3.653 1.961", "H -1.143 0.668 -1.952", "H -1.556 -2.844 -0.216", "H 0.490 2.938 1.033", "H -1.362 4.468 -1.780"], "intermediate 4": ["N -0.060 0.092 2.400", "Si -0.511 -1.151 0.930", "N -0.980 -2.356 -0.586", "Si 0.359 -2.996 -1.595", "O 1.155 -1.015 0.291", "O -0.717 1.106 -2.564", "P -0.276 1.273 -1.149", "O -0.626 2.741 -0.687", "O 1.296 1.115 -0.973", "O -0.917 0.285 -0.159", "O 0.067 3.106 1.810", "O -2.367 -1.057 -2.865", "O 2.612 2.627 1.023", "H -0.639 -0.108 3.221", "H -0.198 1.086 2.174", "H -1.957 -1.135 1.352", "H -0.118 -2.339 1.792", "H -1.643 -1.870 -1.219", "H 0.928 -1.895 -2.391", "H 1.349 -3.663 -0.728", "H -0.234 -4.003 -2.511", "H 3.124 3.372 0.675", "H 1.828 -1.456 0.827", "H 0.915 -0.001 2.700", "H -1.812 -0.242 -2.800", "H 1.454 0.226 -0.458", "H 1.048 3.074 1.673", "H -0.126 3.955 2.236", "H -3.278 -0.748 -2.753", "H -1.515 -3.132 -0.179", "H -0.411 2.937 0.281", "H 2.250 2.172 0.232"], "saddle 5": ["N 1.314 -0.866 2.118", "Si 0.259 -1.556 0.629", "N -0.886 -1.893 -0.967", "Si -2.608 -2.175 -0.538", "O 1.624 -1.235 -0.348", "O -0.146 0.747 -2.360", "P 0.268 1.375 -1.058", "O -0.108 2.905 -1.089", "O 1.870 1.396 -0.914", "O -0.285 0.680 0.178", "O 0.211 4.170 1.173", "O 1.450 -1.339 -3.156", "O -0.698 1.982 2.489", "H 0.923 -1.158 3.019", "H 1.323 0.160 2.120", "H -0.975 -1.256 1.410", "H 0.447 -3.003 0.955", "H -0.504 -2.678 -1.509", "H -2.641 -3.199 0.524", "H -3.169 -0.887 -0.091", "H -3.309 -2.661 -1.748", "H -0.610 1.465 1.645", "H 1.586 -1.470 -1.301", "H 2.292 -1.172 2.093", "H 2.294 -1.035 -3.522", "H 2.134 0.480 -0.642", "H -0.383 4.934 1.248", "H -0.165 3.479 1.778", "H 0.918 -0.518 -3.016", "H -0.808 -1.070 -1.591", "H 0.029 3.419 -0.225", "H -1.645 1.975 2.696"], "intermediate 5": ["N 2.995 -1.887 -0.194", "Si 2.035 -0.219 0.266", "N 1.085 1.516 0.721", "Si 0.469 1.718 2.403", "O 0.631 -1.096 0.310", "O -1.607 0.135 0.791", "P -2.335 0.770 -0.383", "O -1.273 1.687 -1.166", "O -2.742 -0.370 -1.430", "O -3.545 1.577 -0.064", "O -2.881 -0.307 3.153", "O 0.068 0.519 -3.108", "O -0.589 -1.908 -1.985", "H 2.890 -2.611 0.526", "H 2.663 -2.299 -1.073", "H 2.503 0.398 -0.992", "H 2.861 -0.070 1.484", "H 1.769 2.255 0.518", "H -0.745 2.557 2.397", "H 1.561 2.398 3.135", "H 0.232 0.388 2.990", "H -0.234 -0.628 0.529", "H -0.055 -1.818 -1.159", "H -0.597 -2.848 -2.220", "H -0.778 1.247 -1.927", "H -0.099 -0.430 -2.906", "H -2.445 -0.138 2.281", "H -3.819 -0.129 2.993", "H -0.335 0.671 -3.977", "H 0.324 1.659 0.036", "H -2.010 -1.012 -1.642", "H 4.002 -1.725 -0.307"], "held point 1": ["N 0.035 1.825 0.653", "Si 1.215 0.445 0.912", "N 3.619 -1.898 1.544", "Si 4.353 -1.937 -0.016", "O 0.450 -0.892 0.374", "O -2.529 0.949 1.097", "P -3.580 1.131 0.015", "O -3.183 2.398 -0.884", "O -3.519 -0.127 -0.978", "O -4.996 1.305 0.448", "O -1.662 -1.480 1.776", "O -0.788 2.069 -2.073", "O -1.048 -0.638 -1.942", "H 0.277 2.672 1.182", "H -0.044 2.097 -0.349", "H 2.374 0.753 0.065", "H 1.468 0.464 2.361", "H 4.192 -1.665 2.355", "H 5.289 -3.073 -0.260", "H 5.122 -0.680 -0.192", "H 3.277 -2.024 -1.034", "H -0.337 -1.227 0.919", "H -0.435 -0.853 -1.202", "H -0.932 -1.332 -2.608", "H -2.297 2.334 -1.338", "H -0.805 1.098 -2.252", "H -2.115 -0.618 1.556", "H -2.216 -2.172 1.384", "H -0.565 2.507 -2.908", "H 2.945 -2.622 1.793", "H -2.610 -0.353 -1.317", "H -0.953 1.545 0.920"], "the products' complex": ["N -0.905 1.841 -1.675", "Si -2.145 0.405 -2.319", "N -0.624 0.384 1.529", "Si -1.019 1.730 2.672", "O -2.364 0.054 -0.669", "O 1.757 -0.525 -2.469", "P 1.907 -0.599 -0.885", "O 0.898 -1.797 -0.536", "O 3.324 -0.978 -0.561", "O 1.399 0.680 -0.252", "O 3.443 -1.557 2.119", "O 0.774 -2.096 2.136", "O -0.785 -0.142 -3.196", "H -0.056 1.493 -1.195", "H -0.589 2.416 -2.461", "H -2.956 1.511 -2.910", "H -3.027 -0.752 -2.789", "H 0.227 0.578 0.923", "H -2.220 1.319 3.424", "H -1.265 2.915 1.828", "H 0.158 1.897 3.546", "H -2.943 -0.711 -0.531", "H 0.809 -1.982 0.440", "H 0.821 -0.331 -2.766", "H -0.404 -0.519 1.989", "H 1.743 -1.928 2.276", "H 3.699 -0.751 2.591", "H 3.486 -1.319 1.157", "H -1.378 0.208 0.824", "H 0.598 -2.979 2.494", "H -0.983 -0.940 -3.710", "H -1.382 2.472 -1.025"], "held point 2": ["N 0.684 2.206 -2.478", "Si 0.531 0.367 -2.535", "N 1.518 -0.218 -1.287", "Si 2.656 -1.527 -1.306", "O -1.787 0.517 4.008", "O 0.747 1.057 1.325", "P -0.596 1.847 0.935", "O -1.621 0.867 0.427", "O -1.105 2.514 2.299", "O -0.184 2.964 0.018", "O -0.533 -2.810 -2.183", "O -1.244 -1.772 0.326", "O 0.122 -1.120 2.682", "H 0.112 2.678 -3.192", "H 1.652 2.530 -2.610", "H -0.925 0.204 -2.400", "H 1.033 -0.054 -3.854", "H 1.325 0.164 -0.351", "H 2.183 -2.685 -0.507", "H 3.955 -1.088 -0.734", "H 2.849 -1.942 -2.715", "H -1.651 0.697 4.953", "H -2.715 0.242 3.937", "H -0.576 -0.703 3.231", "H -0.780 -2.420 -1.312", "H -1.406 1.839 2.965", "H -1.410 -0.788 0.310", "H -1.305 -2.651 -2.746", "H -2.105 -2.170 0.527", "H -0.363 -1.536 1.932", "H 0.578 0.223 1.868", "H 0.360 2.569 -1.533"], "intermediate 6": ["N -0.688 -3.029 1.528", "Si -0.030 -1.158 1.311", "N 1.419 -1.690 0.503", "Si 2.997 -0.953 0.623", "O 0.703 -0.694 -2.272", "O -1.269 3.542 -0.081", "P -1.019 2.574 -1.194", "O -1.016 3.446 -2.550", "O -2.274 1.607 -1.303", "O 0.259 1.759 -1.142", "O -1.991 -0.690 -2.545", "O 0.597 0.630 1.157", "O -0.664 2.566 2.378", "H -1.604 -3.033 1.992", "H -0.069 -3.614 2.100", "H -1.241 -0.850 0.525", "H -0.081 -0.982 2.778", "H 1.474 -2.691 0.311", "H 3.973 -1.986 0.192", "H 3.326 -0.534 2.009", "H 3.136 0.227 -0.262", "H 0.951 -1.174 -1.455", "H 0.609 0.240 -1.963", "H -0.099 3.200 2.845", "H -0.803 2.934 -3.349", "H -2.144 0.733 -1.793", "H -1.012 -0.840 -2.471", "H -2.399 -1.391 -2.014", "H 0.163 1.319 1.758", "H 0.522 1.046 0.229", "H -0.909 3.008 1.520", "H -0.818 -3.521 0.635"], "saddle 6": ["N 0.205 -2.642 2.025", "Si 0.491 -0.752 1.291", "N 1.731 -1.360 0.216", "Si 3.092 -0.427 -0.355", "O 0.171 -1.814 -2.214", "O -1.777 3.611 -1.937", "P -1.691 2.235 -1.376", "O -2.688 1.290 -2.152", "O -2.221 2.143 0.127", "O -0.280 1.610 -1.408", "O -2.439 -1.262 -1.694", "O 0.764 0.925 0.653", "O -0.466 3.000 1.999", "H -0.548 -2.631 2.721", "H 1.030 -3.030 2.496", "H -0.928 -0.806 0.874", "H 0.789 -0.346 2.686", "H 1.950 -2.354 0.295", "H 4.082 -1.411 -0.863", "H 3.741 0.378 0.710", "H 2.723 0.477 -1.470", "H 0.458 -1.144 -2.855", "H 0.712 -1.637 -1.409", "H -0.752 2.926 2.924", "H -2.596 0.297 -1.966", "H -1.613 2.523 0.816", "H -2.967 -1.783 -2.318", "H -1.494 -1.498 -1.886", "H 0.494 1.643 1.269", "H 0.229 1.251 -0.410", "H -0.128 3.906 1.905", "H -0.075 -3.320 1.308"], "intermediate 7": ["N 0.229 -2.681 2.028", "Si 0.516 -0.737 1.315", "N 1.736 -1.367 0.222", "Si 3.080 -0.430 -0.376", "O 0.150 -1.850 -2.167", "O -1.766 3.646 -1.917", "P -1.688 2.266 -1.379", "O -2.646 1.315 -2.181", "O -2.191 2.121 0.118", "O -0.246 1.661 -1.438", "O -2.440 -1.213 -1.694", "O 0.788 0.905 0.704", "O -0.527 3.031 1.999", "H -0.514 -2.676 2.733", "H 1.057 -3.081 2.480", "H -0.914 -0.821 0.932", "H 0.823 -0.404 2.730", "H 1.960 -2.359 0.309", "H 4.057 -1.412 -0.917", "H 3.765 0.367 0.673", "H 2.687 0.480 -1.477", "H 0.477 -1.235 -2.842", "H 0.699 -1.662 -1.368", "H -0.856 2.984 2.911", "H -2.568 0.316 -1.983", "H -1.602 2.522 0.820", "H -2.974 -1.735 -2.311", "H -1.497 -1.475 -1.870", "H 0.488 1.619 1.302", "H 0.187 1.307 -0.544", "H -0.204 3.940 1.887", "H -0.065 -3.343 1.302"], "saddle 7": ["N -0.460 -0.739 1.811", "Si 1.530 -0.210 1.483", "N 0.905 1.441 1.082", "Si 2.091 2.764 1.062", "O -0.627 -2.462 -0.964", "O 0.638 1.516 -3.618", "P 0.502 0.604 -2.459", "O -0.381 -0.646 -2.864", "O -0.151 1.225 -1.193", "O 1.927 0.051 -2.026", "O -3.097 -1.957 -0.058", "O -2.756 0.721 -0.406", "O 1.550 -1.313 0.213", "H -0.540 -1.741 2.009", "H -0.823 -0.258 2.640", "H 2.974 0.193 1.221", "H 1.695 -0.596 2.909", "H 0.060 1.711 1.599", "H 1.319 4.026 0.976", "H 2.949 2.610 -0.131", "H 2.916 2.770 2.292", "H -0.532 -3.381 -1.257", "H -1.558 -2.372 -0.613", "H 0.735 -1.799 -0.060", "H -0.487 -1.354 -2.155", "H 0.386 1.328 -0.164", "H -3.791 -2.260 -0.662", "H -3.052 -0.974 -0.181", "H -2.874 1.261 0.390", "H -1.841 0.914 -0.713", "H 1.903 -0.533 -1.210", "H -1.112 -0.537 1.046"]}, "run_times": ["search by a learned potential (OrbMol-v2) plus a model of solvation (32 atoms): 1,093 s on 32 vCPUs (AMD EPYC).", "convergence of saddles, with the descents to their ends, by B3LYP-D4 in C-PCM water, in PySCF, 9 runs (32 atoms): 378 to 1,217 s each on 16 vCPUs (AMD EPYC, Intel Xeon).", "relaxation of the lowest candidates by B3LYP-D4 in C-PCM water, in PySCF, 11 runs (32 atoms): 54 to 923 s each on 16 vCPUs (AMD EPYC, Intel Xeon).", "vibrations by B3LYP-D4 in C-PCM water, in PySCF, 18 runs (32 atoms): 808 to 1,409 s each on 32 vCPUs (AMD EPYC, Intel Xeon).", "search by a learned potential (OrbMol-v2) plus a model of solvation, 2 runs (12 to 20 atoms): 89 to 636 s each on 16 vCPUs (AMD EPYC, Intel Xeon).", "relaxation of the lowest candidates by B3LYP-D4 in C-PCM water, in PySCF, 4 runs (3 to 12 atoms): 17 to 159 s each on 4 vCPUs (AMD EPYC).", "vibrations by B3LYP-D4 in C-PCM water, in PySCF, 4 runs (3 to 12 atoms): 7 to 194 s each on 4 vCPUs (AMD EPYC, Intel Xeon).", "relaxation of the lowest candidates by B3LYP-D4 in C-PCM water, in PySCF (20 atoms): 182 s on 8 vCPUs (AMD EPYC).", "vibrations by B3LYP-D4 in C-PCM water, in PySCF (20 atoms): 343 s on 16 vCPUs (AMD EPYC).", "search by a learned potential (OrbMol-v2) plus a model of solvation, 3 runs (3 to 8 atoms): 10 to 176 s each on 4 vCPUs (AMD EPYC).", "def2-TZVPD single points in PySCF, in four functionals in SMD water, and in ωB97M-V also in C-PCM and a vacuum, 18 runs (32 atoms): 410 to 1,179 s each on 8 vCPUs (AMD EPYC, Intel Xeon).", "def2-TZVPD single points in PySCF, in four functionals in SMD water, and in ωB97M-V also in C-PCM and a vacuum, 5 runs (3 to 20 atoms): 18 to 464 s each on 4 vCPUs (AMD EPYC, Intel Xeon)."]}